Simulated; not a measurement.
{"formula": "MgSc2S4", "space_group": "Fd-3m", "property": "band gap", "method": {"name": "HSE06, without phonons or spin–orbit coupling, but for the values that name the coupling", "program": "dft", "known_error": "In our tests on 150 semiconductors to which it gave 1 to 4 eV, HSE06 missed the measured gap by 0.3 eV on average, and was up to about 1 eV too narrow in ionic ones."}, "values": {"band_gap_eV": 2.63, "gap_type": "direct", "valence_top_at": "Γ", "conduction_bottom_at": "Γ", "least_direct_gap_eV": 2.63, "band_gap_with_spin_orbit_eV": 2.6}, "measured": ["Measured: band gap 3.0 eV (powder, 300 K, optical)."], "structure": {"origin_choice": 2, "cell": {"a": 10.663}, "sites": [["Mg", "8a", 0.125, 0.125, 0.125], ["Sc", "16d", 0.5, 0.5, 0.5], ["S", "32e", 0.2577, 0.2577, 0.2577]], "relaxed_in": "r²SCAN", "starting_structure": "a measured one from the Crystallography Open Database"}, "ground_state": {"method": "r²SCAN", "program": "dft", "energy_above_hull_meV_per_atom": 0, "band_gap_eV": 1.99, "magnetic_order": "none"}, "notes_on_the_results": {"notes": ["The gap with spin–orbit coupling is HSE06's, less the 0.03 eV that the coupling takes from the gap in r²SCAN on this structure."]}, "run_times": {"this_property": ["HSE06 single point (14 atoms, 3×3×3 k-mesh): 45 s on 16 vCPUs (Intel Xeon).", "r²SCAN+SOC single point with band energies (14 atoms, 3×3×3 k-mesh, with a search for the band edges): 38 s on 16 vCPUs (Intel Xeon).", "Together these used 22 vCPU-minutes.", "Of these, the runs added for a study of the band edges with spin–orbit coupling used 10 vCPU-minutes."]}}